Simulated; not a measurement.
{"formula": "LaZrFe10", "space_group": "Pmmm", "property": "magnetic moments under pressure", "method": {"name": "r²SCAN, from cells of slightly less and more volume with the shape and atoms relaxed, at 0 K", "program": "dft", "known_error": "In our tests of r²SCAN on three strongly magnetic metals, the net moment's fall with pressure was within 12% of the measured one in two of them, but three times too small in YFe₂, and in 29 crystals whose d ln m/d ln V was 1 or more, another meta-GGA found no magnetic order in half, and typically differed by a factor of two in the rest."}, "notes": ["The remaining notes are on the crystal's structure and ground state.", "r²SCAN puts the magnetic metals Cr, Fe and Co too low in energy beside many of their compounds, so one that has been made can seem unstable, most of all where that element is among its competing phases.", "r²SCAN can give a metal moments that are too large, or that the real one lacks, and can choose the wrong order."], "caution": "Some of these results are doubtful; see the notes after them.", "values": {"log_moment_slope_with_log_volume": 0.73, "hydrostatic_bulk_modulus_GPa": 122}, "structure": {"cell": {"a": 4.003, "b": 5.013, "c": 8.838}, "sites": [["La", "1a", 0, 0, 0], ["Zr", "1g", 0, 0.5, 0.5], ["Fe", "1d", 0.5, 0, 0.5], ["Fe", "1f", 0.5, 0.5, 0], ["Fe", "2q", 0, 0, 0.3408], ["Fe", "2r", 0, 0.5, 0.1764], ["Fe", "4v", 0.5, 0.2553, 0.2628]], "relaxed_in": "r²SCAN", "starting_structure": "a guess, made by putting other elements into a known structure and scaling its cell"}, "ground_state": {"method": "r²SCAN", "program": "dft", "energy_above_hull_meV_per_atom": 121, "magnetic_order": "ferrimagnetic"}, "notes_on_the_results": {"notes": ["With 0.5% less and more volume (steps of 0.005 in ln V), and the shape and atoms relaxed, in the same magnetic order, the pressure changes by +0.617 and −0.604 GPa, which is a bulk modulus of 122 GPa. Each 1% of volume changes a by 0.17%, b by 0.43% and c by 0.40%.", "The integral of the spin density's size, which is 2.54 μB per atom, changes by −0.37% when squeezed and by +0.37% when stretched, so d ln m/d ln V is 0.73. The net moment changes by −0.0554 and +0.0533 μB per formula unit.", "The usual steps of 2%, with a looser tolerance on the forces, were set aside, since their pressures changed unevenly. That may be the crystal's own response, in which case these results hold only for small changes of volume, or it may be numerical, as where a run ends in a higher electronic state.", "Its elastic constants didn't settle whether the structure is mechanically stable, and these results are for it with its symmetry kept.", "The three cells that give the values were all relaxed in the DFT code. The run times, inputs and messages also cover those of the larger steps."]}, "run_times": {"this_property": ["r²SCAN relaxation in a fixed cell, 8 runs (12 atoms, 480 k-points, spin-polarised): from 35 s (3 steps) to 2.3 min (4 steps) on 16 vCPUs, summing to 8.7 min.", "r²SCAN relaxation in a fixed cell, 5 runs (12 atoms, 480 k-points, spin-polarised): from 2.1 min to 5.3 min (both of those: 3 steps) on 4 vCPUs (Intel Xeon), summing to 18 min.", "Together these used 3.6 vCPU-hours."]}}